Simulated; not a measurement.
{"formula": "Ba3Rh2WO9", "space_group": "P6_3/mmc", "property": "band gap under pressure", "method": {"name": "r²SCAN, from cells of slightly less and more volume with the shape and atoms relaxed, at 0 K", "program": "dft", "known_error": "In our tests of r²SCAN on nine mostly stiff crystals without moments, the gap's dE/d ln V was on average 1.0 eV from the measured one and its dE/dP 7 meV per GPa, though a soft crystal's error per GPa can be many times that."}, "notes": ["The slopes leave out spin–orbit coupling, which can change them.", "The remaining notes are on the crystal's structure and ground state.", "In our tests on compounds of Rh, Ir, Pd, Pt or Au with oxygen or a halogen, the gap in r²SCAN was typically 30 to 50% narrower than HSE06's, which may itself be too wide."], "values": {"gap_slope_with_pressure_meV_per_GPa": 10.2, "gap_slope_with_log_volume_eV": -1.47, "least_direct_gap_slope_with_log_volume_eV": -1.47, "hydrostatic_bulk_modulus_GPa": 144}, "structure": {"cell": {"a": 5.728, "c": 14.348}, "sites": [["Ba", "2b", 0, 0, 0.25], ["Ba", "4f", "1/3", "2/3", 0.0986], ["Rh", "4f", "1/3", "2/3", 0.6563], ["W", "2a", 0, 0, 0], ["O", "6h", 0.5152, 0.0304, 0.25], ["O", "12k", 0.1586, 0.3172, 0.5766]], "relaxed_in": "r²SCAN", "starting_structure": "a guess, made by putting other elements into another crystal's structure, and relaxing or resizing it with learned potentials"}, "ground_state": {"method": "r²SCAN", "program": "dft", "energy_above_hull_meV_per_atom": 0, "band_gap_eV": 1.83, "band_gap_with_spin_orbit_eV": 1.78, "magnetic_order": "none"}, "notes_on_the_results": {"notes": ["With 2% less and more volume (steps of 0.02 in ln V), and the shape and atoms relaxed, the pressure changes by +3.03 and −2.72 GPa, which is a bulk modulus of 144 GPa. Each 1% of volume changes a by 0.35% and c by 0.29%.", "The r²SCAN gap changes by +30 meV when squeezed and by −29 meV when stretched, so dE/d ln V is −1.47 eV and dE/dP is 10.2 meV per GPa.", "The gap stays direct, so the least direct gap has nearly the same slope."]}, "run_times": {"this_property": ["r²SCAN relaxation in a fixed cell, 5 runs (30 atoms, 147 k-points): from 10 s (3 steps) to 42 s (6 steps) on 16 vCPUs, summing to 2.1 min.", "r²SCAN single point with band energies, 3 runs (30 atoms, 32 k-points, bands at 21 k-points): 13 to 17 s each on 16 vCPUs (Intel Xeon), summing to 45 s.", "Together these used 46 vCPU-minutes."]}}